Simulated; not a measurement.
{"formula": "TaON", "space_group": "C2/m", "property": "point defect", "of": {"defect": "F on O's site", "site": ["O", "4i", 0.1403, 0, 0.5065]}, "method": {"name": "HSE06 supercell at one k-point, with the atoms held where r²SCAN left them after a search in PBEsol, and corrected for its size", "program": "VASP 6.6.1, with our DFT code for the band gap and the permittivities, and pydefect 0.10.1 for the correction", "known_error": "Twenty donors' levels were 0.13 eV from measured ones on average, but the eight deeper than 0.1 eV were 0.3 off and the worst 1.2."}, "notes": ["Charges from +1 to −1 were calculated, in a supercell of 72 atoms whose images lie 9.7 Å apart. There, at one mean-value k-point, away from Γ, VASP relaxed nine defect structures with PBEsol, and then, with r²SCAN, the best at each charge that the defect held. A relaxation stops, often at its first step in the second functional, once it is predicted to gain under 4 meV more in the first or 8 meV in the second, and that gain is counted. One that runs out of steps may have up to 50 meV left. The size correction (after Kumagai and Oba) uses a static permittivity of 31 to 41 by axis. Of two sites it is on the one that is lowest at a charge of +1, by 0.51 eV in PBEsol. Its other charges were started only there, and on another site its levels may differ.", "Only the nearest neighbours are listed, so longer bonds may be left out.", "A shallow level's depth isn't the hybrid's own, since the model takes its mass and permittivity from the study in r²SCAN. In such a compound of Ta, HSE06's gap may be too wide as well as too narrow, and the levels' depths err with it.", "The remaining notes are on the crystal's structure and ground state.", "A real form can lie above another if it is made at high pressure or temperature. DFT can also misrank two forms, as r²SCAN puts rutile above anatase, and hcp Co above bcc.", "The gap in r²SCAN is typically 20 to 30% too narrow, by our tests."], "caution": "Some of these results are doubtful; see the notes after them.", "values": {"host_band_gap_eV": 3.38, "stable_charges": [1, 0], "further_charges_may_be_stable": true, "transition_levels": [{"charges": "+1/0", "above_valence_band_eV": 3.36, "below_conduction_band_eV": 0.01, "kind": "shallow donor"}]}, "structure": {"cell": {"a": 13.063, "b": 3.857, "c": 6.722, "beta": 107.68}, "sites": [["Ta", "4i", 0.1023, 0, 0.2078], ["Ta", "4i", 0.1885, 0, 0.8049], ["O", "4i", 0.1403, 0, 0.5065], ["O", "4i", 0.3649, 0, 0.7892], ["N", "4i", 0.0543, 0, 0.863], ["N", "4i", 0.2586, 0, 0.1476]], "relaxed_in": "r²SCAN", "starting_structure": "a measured one from the Crystallography Open Database"}, "ground_state": {"method": "r²SCAN", "program": "our DFT code", "energy_above_hull_meV_per_atom": 42, "magnetic_order": "none"}, "notes_on_the_results": {"notes": ["VASP then ran HSE06 on two of the defect's structures and on the perfect cell, with the atoms held. Those are the states that were stable in r²SCAN or might become so, and the hybrid hasn't tested any other charge. The valence-band top is the perfect cell's highest level, moved by r²SCAN's step from its k-point to the true top, and the gap of 3.4 eV is HSE06's by our DFT code. These values leave out spin–orbit coupling, which hardly changes the ground state's gap.", "As the Fermi level rises through the gap, the defect's charge goes from +1 to 0. (+1/0) is shallow: no deeper state of its electron was found, and a hydrogen-like model with a calculated band mass of 1.2 free-electron masses binds it by roughly 0.014 eV. No negative state was found to be stable in the gap.", "Counting from the valence-band top, the study from r²SCAN's energies, in the same gap, has (+1/0) shallow, about 0.014 eV from the conduction-band bottom by a hydrogen-like model.", "At a charge of +1, it has 2 Ta at 2.08 to 2.11 Å, where O had 2 Ta at 1.91 Å.", "In HSE06 some of the charge is in a band at a charge of 0, so that state is left out.", "At a charge of −1 the extra electrons spread widely from each of the search's usual starting structures that settled in PBEsol, whose conduction band lies too low. So four distorted starting structures were relaxed again at a k-point where that band lies 0.36 eV higher. None gave a settled structure with those electrons localised in the gap. A DX centre isn't ruled out.", "These further numbers aren't settled. A state at a charge of 0 isn't counted, since some of the charge is in a band. If it is counted, then by HSE06's own states, at +1 and 0, (+1/0) lies 0.11 eV below the conduction-band bottom. The energy of so spread an electron depends on the cell. At its one k-point, the perfect crystal's lowest empty level lies 0.12 eV above the conduction-band bottom, and the electron gains up to 0.14 eV by exchange with itself.", "The remaining notes are on the crystal's structure and ground state.", "The crystal lies 42 meV per atom above another structure of this formula, a measured one (COD 1525454) in space group P2_1/c."]}, "run_times": {"this_property": ["Our DFT code, r²SCAN single point (12 atoms, 72 k-points): 8 s on 4 vCPUs (AMD EPYC).", "Our DFT code, HSE06 single point with band energies (12 atoms, 72 k-points, bands at 7 k-points): 78 s on 16 vCPUs (AMD EPYC).", "Our DFT code, r²SCAN single point with band energies (12 atoms, 135 k-points, bands at 4 k-points): 10 s on 4 vCPUs (AMD EPYC).", "Our DFT code, r²SCAN DFPT Γ-point phonons, permittivity and Born charges with their ground state (12 atoms, 96 k-points, further k-points of its own for the field's response): 35 s on 16 vCPUs (AMD EPYC).", "pydefect, finite-size charge corrections, 9 runs: 2 to 3 s each on 4 vCPUs, summing to 26 s.", "Its runs, timed or not, include those on the perfect crystal, and the semilocal search for the defect's structures."]}}